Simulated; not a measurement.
{"material": "amorphous Al₀.₇Ti₀.₃O₁.₆₅ on 4H-SiC", "family": "amorphous insulators on GaN and silicon carbide", "design": {"channel": "4H-SiC", "host": "Al", "guest": "Ti", "share": 0.3, "nitrogen": 0}, "what": "band alignment of amorphous Al₀.₇Ti₀.₃O₁.₆₅ on 4H-SiC(0001)", "method": "The line-up is the mean of 10 stacks in r²SCAN, and the insulator's edges are the median of 6 vibrating cells in dielectric-dependent PBE0. All were quenched with the learned potential PET-MAD. The channel's edges are HSE06's, with spin–orbit coupling. The code is our DFT code, but for the channel's lattice and spin–orbit shift and the permittivity, which are VASP's. The interfaces are abrupt, with no interlayer. A stack has a gap if r²SCAN gives it over 0.3 eV at its one k-point. The others are averaged in, and the barriers are unsound if they are the majority. The optical permittivity is from r²SCAN in VASP.", "check_against_measurements": {"summary": "Barriers for holes were compared with 18 photoemission values from three groups, mostly of simple oxides on GaN. A change of insulator within one group's values was 0.63 eV off, against 1.03 eV for predicting no change, but among the metal oxides alone it was hardly better than predicting no change. Barriers for electrons failed the same check (1.6 eV off, no better than no change), and oxynitrides, the interface's own dipole and the other properties are unchecked.", "properties": {"barrier for holes": {"bar": "missed, with an error in a change of 0.63 eV, where 0.5 was allowed and predicting no change gives 1.03", "least_change_taken_as_resolved": "0.65 eV"}}, "failed": {"barrier for electrons": "an error in a change of 1.63 eV, against a bar of 0.50 and 1.60 for predicting no change"}}, "known_limit": "Against 12 measured cases on GaN and SiC, ten of this method's conduction edges were within about 0.8 eV, as often high as low. MgO's was about 3 eV too low, and that of an oxide of Al and Ti 1.5 eV too high. So a change in the barrier for electrons between insulators was no better than predicting none.", "caveats": ["By our own rule, a cell is partly crystallised if its cations' strongest Bragg peak is over half a perfect crystal's. Glassy ones have 0.15 to 0.4 of it, and some lie between.", "The hybrid's gaps of these glasses can miss those of real films by about 2 eV either way. Silica's is 9.9 eV against a measured 8.9 (Afanas'ev and Stesmans, 2000), and MgO's barriers on GaN are 2.3 eV for holes and 0.1 for electrons, against a measured 1.2 and 2.8 (Supardan and colleagues, 2019)."], "why_null": "On GaN, this method put the conduction edge about 3 eV too low for MgO, and 1.5 eV too high for an oxide of Al and Ti, so it gives no barrier for electrons for insulators like those.", "against_photoemission": "This very pair wasn't compared. In the check's Al₂O₃ on 4H-SiC, the insulator's conduction edge over the channel's valence edge is 0.82 eV below one group's measured value, and the barrier for holes is 0.71 eV above one group's measured value. This design may miss by another amount.", "percent_of_stacks_with_a_gap": 100.0, "channel_gap_ev": 3.137, "values": {"electron_barrier_ev": null, "hole_barrier_ev": 2.868, "insulator_gap_ev": 6.059, "density_g_cm3": 3.057, "optical_permittivity": 3.242}, "standard_errors_of_sampling": {"electron_barrier_ev": null, "hole_barrier_ev": 0.177, "insulator_gap_ev": 0.137, "density_g_cm3": 0.049, "optical_permittivity": 0.057}, "partly_crystallised_but_counted_with_the_rest": {"stacks": "0 of 10", "cells_of_the_glass": "0 of 6"}, "definitions": "The barrier for holes is the channel's valence edge less the insulator's, and that for electrons is the insulator's conduction edge less the channel's. By our own rule, the glass's valence edge passes over one filled level for every 20 anions, which in oxides usually puts it 0.2 to 0.7 eV under the highest, and with nitrogen can put it further. Its conduction edge passes over up to as many empty levels that are spread over fewer than ten atoms.", "run_times": ["r²SCAN and HSE06 on the channel's crystal in our DFT code (8 atoms): 8 s on 16 vCPUs (Intel Xeon).", "melt, quench and vibrations of the glass with PET-MAD, 6 runs (114 atoms): 2,612 to 3,048 s each on 4 vCPUs (AMD EPYC).", "r²SCAN relaxation of the glass in our DFT code, 6 runs (114 atoms): 104 to 600 s each on 16 vCPUs (AMD EPYC, Intel Xeon).", "levels of the glass in our DFT code, once with HSE06 and twice with dielectric-dependent PBE0, 6 runs (114 atoms): 201 to 953 s each on 16 vCPUs (AMD EPYC).", "melt and quench of the insulator on the channel with PET-MAD, 10 runs (286 atoms): 925 to 2,164 s each on 16 vCPUs (AMD EPYC, Intel Xeon).", "r²SCAN relaxation of the stack in our DFT code, 10 runs (382 atoms): 219 to 510 s each on 16 vCPUs (Intel Xeon)."]}